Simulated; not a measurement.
{"formula": "CaZnOSe", "space_group": "P6_3mc", "property": "Seebeck coefficient against doping and temperature", "of": {"carriers": "holes"}, "method": {"name": "Boltzmann equation at a constant relaxation time, on r²SCAN's bands with spin–orbit coupling", "program": "The DFT code and BoltzTraP2 26.3.1", "known_error": "In our only tests with gaps over 1 eV in r²SCAN, on three oxides and TiCoSb, whose gaps reach 2.2 eV, it fell short of all 14 measured coefficients, typically by a third. Our checks add no k-points between the lines that a note describes, so a value can occasionally be off by several times what they show, above all where many bands cross near an edge, as in a supercell."}, "notes": ["Each mass is that of one parabolic band with as many holes and the same conductivity or Seebeck coefficient.", "The values without an axis are for grains of all orientations side by side.", "While one sign of carrier conducts, the coefficient depends on how the relaxation time changes with energy, and not on its length. The second set of values has scattering in proportion to the density of states, which in doped crystals missed measurements by more, nearly always falling short, and sometimes had the wrong sign.", "Doping only moves the Fermi level in the static crystal's bands, which is crude at 10²¹ per cm³. Phonon drag and polarons are left out, and whether the crystal can be so doped or so heated isn't calculated.", "The remaining notes are on the crystal's structure and ground state.", "The gap in r²SCAN is typically 20 to 30% too narrow, by our tests."], "values": {"net_doping_per_cm3": [1e+18, 1e+19, 1e+20, 1e+21], "seebeck_coefficient_microvolt_per_K": {"300 K": [444, 253, 105, 47], "600 K": [568, 372, 198, 88], "900 K": [649, 452, 265, 120]}, "seebeck_coefficient_with_scattering_by_density_of_states_microvolt_per_K": {"300 K": [377, 186, 39, 25], "600 K": [479, 283, 109, 45], "900 K": [550, 354, 170, 65]}, "seebeck_coefficient_by_axis_microvolt_per_K": {"a": {"300 K": [444, 252, 105, 48], "600 K": [568, 373, 199, 89], "900 K": [650, 453, 266, 122]}, "c": {"300 K": [456, 263, 105, null], "600 K": [562, 366, 185, null], "900 K": [628, 430, null, null]}}, "conductivity_over_relaxation_time_1e18_per_ohm_m_s": {"300 K": [0.051, 0.49, 3.8, 25], "600 K": [0.037, 0.37, 3.3, 25], "900 K": [0.031, 0.31, 2.9, 25]}, "conductivity_over_relaxation_time_by_axis_1e18_per_ohm_m_s": {"a": {"300 K": [0.072, 0.69, 5.4, 36], "600 K": [0.053, 0.52, 4.7, 36], "900 K": [0.044, 0.44, 4.2, 36]}, "c": {"300 K": [0.0075, 0.074, 0.63, null], "600 K": [0.0057, 0.057, 0.51, null], "900 K": [0.0045, 0.045, null, null]}}, "fermi_level_below_the_valence_band_top_eV": {"300 K": [-0.07, -0.01, 0.09, 0.29], "600 K": [-0.21, -0.09, 0.05, 0.28], "900 K": [-0.38, -0.2, -0.01, 0.26]}, "conductivity_mass_in_electron_masses": {"300 K": [0.56, 0.58, 0.74, 1.1], "600 K": [0.76, 0.77, 0.86, 1.1], "900 K": [0.9, 0.91, 0.96, 1.1]}, "seebeck_mass_in_electron_masses": {"300 K": [0.68, 0.69, 0.83, 1.6], "600 K": [0.89, 0.9, 1.0, 1.6], "900 K": [1.1, 1.1, 1.2, 1.5]}, "highest_power_factor_over_relaxation_time_1e10_W_per_m_K2_s": {"300 K": 5.6, "600 K": 19, "900 K": 36}, "doping_at_that_power_factor_per_cm3": {"300 K": 1e+21, "600 K": 1e+21, "900 K": 1e+21}, "seebeck_coefficient_at_that_power_factor_microvolt_per_K": {"300 K": 47, "600 K": 88, "900 K": 120}, "with_a_coefficient_of_at_least_100_microvolt_per_K": {"highest_power_factor_over_relaxation_time_1e10_W_per_m_K2_s": {"300 K": 4.2, "600 K": 19}, "doping_at_that_power_factor_per_cm3": {"300 K": 1e+20, "600 K": 7e+20}, "seebeck_coefficient_at_that_power_factor_microvolt_per_K": {"300 K": 101, "600 K": 100}}, "gap_of_these_bands_eV": 2.62}, "structure": {"cell": {"a": 3.862, "c": 11.58}, "sites": [["Ca", "2b", "1/3", "2/3", 0], ["Zn", "2a", 0, 0, 0.2161], ["O", "2a", 0, 0, 0.0522], ["Se", "2b", "1/3", "2/3", 0.3035]], "relaxed_in": "r²SCAN", "starting_structure": "a calculated one, made by putting other elements into a structure from the Materials Project or the Crystallography Open Database and relaxing it with the learned potential PET-OMat"}, "ground_state": {"method": "r²SCAN", "program": "dft", "energy_above_hull_meV_per_atom": 24, "magnetic_order": "none"}, "notes_on_the_results": {"notes": ["The bands have a gap of 2.62 eV, against a gap of 2.73 eV without spin–orbit coupling.", "Within 0.3 eV of their top, the valence bands have maxima at Γ (one valley), at A (one valley, in one spin–orbit branch, 0.08 eV lower) and at Γ (one valley, 0.20 eV lower). Valleys with a barrier of under 15 meV between them count as one. Where the coupling parts the spins, a valley that is named for a point may lie beside it. Where two bands cross, the interpolation can make the crossing look like a valley.", "The sums count the calculated bands' states within 1.2 eV of the band edges, with BoltzTraP2's limit on the Fermi function's argument (fd._FD_XMAX) set to 60. For the second set, our script finds the mean squared velocity at each energy in bins of 0.005 meV, on up to eight randomly shifted k-meshes.", "BoltzTraP2 interpolated the bands from 84 k-points that symmetry leaves distinct, and misses further points near the edges by about 1 meV. The crystal's lattice planes lie up to 11.6 Å apart, so each k-point near a band edge was put on a line of 16 across the zone, at right angles to those planes. As a check, the sums were repeated with lines of half as many, and with a Fourier series that is smoother from one line to the next, each time with other random shifts. That changes the given tables of Seebeck coefficients and conductivities by 5% or less, with a coefficient's size taken as at least 86 μV/K and at most 500. Any that it changes by over 5%, or doesn't give, is null, as is an axis's coefficient wherever its conductivity is. So is any mass or power factor that rests on one, or itself changes by over 10%, or whose best doping isn't settled.", "The highest power factor is sought among the dopings of 10¹⁷ to 10²¹ per cm³ that give the coefficient the carriers' own sign, and leave the Fermi level within 0.5 eV of the gap. At 300, 600 and 900 K it is still rising at one of those limits. At 300 and 600 K its coefficient is under 100 μV/K in size, so the carriers' own conduction of heat would leave a poor thermoelectric."]}, "run_times": {"this_property": ["r²SCAN+SOC single point with band energies, 2 runs (8 atoms, 72 k-points): 12 s (bands at 27 k-points) and 17 s (bands at 42 k-points) on 16 vCPUs (Intel Xeon).", "r²SCAN+SOC single point with band energies (8 atoms, 72 k-points, bands at 6 k-points): 15 s on 4 vCPUs (Intel Xeon).", "r²SCAN+SOC single point with band energies (8 atoms, 72 k-points, bands at 35 k-points): 75 s on 4 vCPUs (Intel Xeon).", "BoltzTraP2, band interpolation and Boltzmann transport, 3 runs (8 atoms, 14 bands): from 23 s to 27 s (both of those: 84 irreducible k-points) on 4 vCPUs (Intel Xeon), summing to 77 s.", "BoltzTraP2, band interpolation and search for valleys (8 atoms, 14 bands, 55 irreducible k-points): 3 s on 4 vCPUs (Intel Xeon).", "Together these used 19 vCPU-minutes."]}}